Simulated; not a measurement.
{"material": "amorphous Ta₅₀Bi₃₀Al₁₂Nb₈ oxide", "nominal_atomic_percent": {"Al": 3.9, "Bi": 9.74, "Nb": 2.6, "O": 67.53, "Ta": 16.23}, "how_its_cells_were_made": "The learned potential PET-MAD-S 1.6 cooled 6 melts of about 98 atoms (starting temperature 4000 to 4500 K) at 88 to 99 K/ps, with its pressure corrected to DFT's, to 45% of their starting temperature, and then to 300 K in a few ps. VASP, in r²SCAN+rVV10 without spin, then relaxed each glass's atoms and volume at 0 K. Springs kept the hot anions from pairing. So fast a quench leaves more disorder than a real glass has, and the composition may really crystallise or unmix.", "cell": "Number 6 of 6. One cell's values scatter about the glass's.", "atoms_in_the_cell": {"Al": 4, "Bi": 10, "Nb": 2, "O": 66, "Ta": 16}, "structure": {"method": "A learned potential's quench, last relaxed in r²SCAN+rVV10 by our DFT code.", "cubic_cell_side_angstrom": 11.188, "positions_angstrom": {"Al": [[5.98, 1.54, 3.4], [10.62, 7.79, 9.78], [1.64, 5.27, 2.8], [3.56, 7.51, 3.48]], "Bi": [[3.38, 10.69, 4.0], [2.18, 7.92, 0.35], [4.13, 3.34, 1.67], [5.28, 7.31, 9.81], [8.58, 1.41, 5.03], [2.16, 5.31, 8.45], [9.01, 5.29, 3.41], [10.89, 11.15, 2.22], [4.3, 4.35, 5.09], [8.52, 10.08, 8.41]], "Nb": [[7.69, 1.29, 0.99], [4.03, 2.26, 8.87]], "O": [[7.25, 4.69, 2.19], [5.96, 1.91, 1.48], [0.14, 2.0, 5.38], [2.77, 8.47, 4.77], [4.52, 8.72, 2.67], [0.51, 5.98, 6.05], [8.19, 8.73, 2.78], [9.55, 1.27, 1.31], [9.03, 8.73, 6.69], [4.57, 11.02, 0.28], [3.07, 6.38, 6.93], [0.09, 6.6, 10.92], [0.21, 4.95, 3.76], [5.21, 11.13, 2.99], [1.82, 11.03, 6.61], [7.26, 10.58, 1.36], [10.26, 8.05, 4.58], [7.79, 3.08, 11.04], [6.62, 8.6, 0.2], [4.46, 0.99, 7.49], [7.53, 6.39, 8.18], [2.61, 10.99, 9.58], [0.05, 11.14, 8.56], [9.04, 6.04, 6.23], [10.39, 6.82, 8.33], [9.7, 4.44, 1.44], [5.16, 3.11, 3.52], [9.1, 8.63, 10.09], [7.46, 1.07, 7.59], [3.23, 2.21, 10.55], [4.66, 10.0, 5.68], [6.17, 5.64, 10.89], [3.82, 3.98, 8.22], [1.83, 3.72, 6.09], [1.33, 4.65, 1.2], [3.23, 6.43, 9.95], [0.78, 1.02, 11.14], [9.68, 1.97, 9.16], [5.78, 2.4, 9.4], [3.14, 1.53, 4.92], [0.69, 8.71, 7.02], [5.56, 7.56, 6.9], [0.43, 3.58, 10.02], [9.25, 5.09, 10.12], [7.51, 10.44, 5.5], [6.48, 4.96, 5.59], [7.38, 7.65, 4.79], [6.19, 1.35, 5.24], [8.55, 6.79, 0.91], [4.25, 8.45, 0.14], [7.74, 1.57, 3.13], [7.87, 3.78, 8.14], [10.43, 4.11, 7.31], [2.96, 1.54, 1.87], [6.44, 9.92, 7.98], [1.78, 2.08, 8.16], [7.71, 0.59, 10.33], [3.27, 8.93, 7.85], [10.15, 9.56, 1.12], [0.89, 8.77, 9.64], [2.99, 4.35, 3.34], [9.64, 10.76, 4.0], [9.41, 3.62, 4.67], [2.1, 10.1, 1.25], [4.41, 6.52, 4.62], [2.3, 6.88, 2.46]], "Ta": [[8.63, 9.15, 4.62], [7.74, 4.99, 0.44], [3.81, 7.95, 6.31], [7.7, 2.15, 9.13], [11.01, 4.78, 0.13], [0.01, 4.12, 5.55], [0.3, 1.64, 9.43], [10.66, 7.5, 6.37], [2.69, 0.44, 0.32], [9.07, 5.23, 8.18], [5.41, 9.75, 1.31], [5.88, 11.15, 6.61], [7.06, 6.54, 6.26], [1.8, 1.68, 6.18], [8.44, 8.68, 0.92], [1.66, 9.96, 8.27]]}}, "density": {"method": "The volume that VASP's r²SCAN+rVV10 gave after the learned potential's quench.", "known_error": "It was 4% from the measured density (root mean square) in 45 oxide glasses and dense films.", "g_per_cm3": 7.51}, "thermal_conductivity": {"method": "Calculated by the harmonic theory of Allen and Feldman, in r²SCAN+rVV10 without spin, by our plane-wave PAW DFT code. That relaxed the cell's atoms again at its volume, to 0.003 eV/Å, and found its force constants by perturbation theory, at 500 eV and Γ. They were interpolated to 4×4×4 wavevectors, with the long-ranged forces of the Born charges. A mode's diffusivity sums its couplings to the others by the heat flux, and we gave that sum's delta function a Gaussian's standard deviation of 1.1 meV, which is four spacings of the lower half of the modes. The modes have Bose–Einstein statistics, and the structure is frozen at every temperature. Anharmonicity, the long free paths of sound waves, any electrons' heat and a film's interfaces are left out.", "known_error": "It usually reads low, and it failed its check on films. For about 55 bulk oxide glasses at room temperature, it gave a median 0.8 of the measured value, and 0.65 to 1.1 for eight in ten. About a quarter of those were measured as diffusivities, which we multiplied by our own heat capacities. For 19 oxide and nitride films the median was 0.8 too, but that range was 0.5 to 1.6, and it predicted the changes between one laboratory's films no better than assuming none. In–Zn and In–Ga–Zn oxides read 0.45 to 0.75, and no oxide of Hf or Zr could be checked. Other temperatures are nearly unchecked, and the cold values can be much lower still, as Si₃N₄'s was at 100 K.", "at_300_k_w_per_m_k": 0.626, "along_x_y_and_z_at_300_k_w_per_m_k": [0.608, 0.645, 0.624], "by_temperature_w_per_m_k": {"100 K": 0.318, "150 K": 0.433, "200 K": 0.518, "250 K": 0.58, "300 K": 0.626, "400 K": 0.684, "500 K": 0.717, "600 K": 0.738}}, "dielectric_response": {"method": "Perturbation theory in r²SCAN+rVV10 by our DFT code, on a shifted 2×2×2 mesh, with the ions' part from the harmonic modes at Γ. One soft mode can dominate that part in a cell.", "known_error": "These weren't themselves checked against measurements. In 356 oxide cells both constants were a median 2% above those of a method in VASP, whose static constant erred by about 25% against measured oxides. That one was 1.6 to 1.8 times too high for five of nine films with much La or Zr, and only 0.4 to 0.6 of the four highest measured constants, those of Nb₂O₅, SrTa₂O₆, LaLuO₃ and a bismuth borate.", "electronic_dielectric_constant": 4.5, "static_dielectric_constant": 23.0, "mean_born_charges_e": {"Al": 3.0, "Bi": 4.24, "Nb": 6.18, "O": -2.52, "Ta": 6.24}}, "run_times": ["r²SCAN+rVV10 relaxation, perturbation theory with a field and Allen–Feldman sums in our DFT code (98 atoms): 578 s on 16 vCPUs (AMD EPYC)."]}